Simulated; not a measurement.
{"formula": "C12H26O2", "space_group": "P2_1/c", "property": "band gap", "method": {"name": "HSE06, without phonons or spin–orbit coupling, but for the values that name the coupling", "program": "dft", "known_error": "In our tests on crystals of molecules or rare-gas atoms, HSE06's gap was 2 to 4.6 eV narrower than our G₀W₀'s and 3.8 narrower than one measured band gap, though 0.3 above one edge of absorption."}, "notes": ["HSE06's band edges were sought on its k-mesh, at points where the ground state's bands lie at or near their edges, and where its own levels pointed to a narrower gap. So a place that symmetry doesn't fix is usually taken from those bands, and is only rough.", "Coordinates of k are in the reciprocal axes of the conventional cell."], "values": {"band_gap_eV": 7.46, "gap_type": "indirect", "valence_top_at": "zone-boundary point k = (0.5, 0, 0)", "conduction_bottom_at": "near k = (0.14, 0, −0.17)", "least_direct_gap_eV": 7.55, "least_direct_gap_at": "near k = (0.17, 0, 0)", "band_gap_with_spin_orbit_eV": 7.46}, "structure": {"cell": {"a": 4.681, "b": 5.042, "c": 24.008, "beta": 93.04}, "sites": [["C", "4e", 0.0476, -0.0051, 0.1203], ["C", "4e", 0.1349, 0.2364, 0.5979], ["C", "4e", 0.143, 0.5168, 0.3305], ["C", "4e", 0.2278, 0.2519, 0.8089], ["C", "4e", 0.3215, 0.257, 0.5481], ["C", "4e", 0.4069, 0.5108, 0.0249], ["H", "4e", 0.0575, 0.6207, 0.9139], ["H", "4e", 0.0624, 0.1191, 0.9134], ["H", "4e", 0.0304, 0.6282, 0.2969], ["H", "4e", 0.036, 0.1348, 0.2953], ["H", "4e", 0.2396, 0.6193, 0.6329], ["H", "4e", 0.2082, 0.1281, 0.0149], ["H", "4e", 0.2477, 0.124, 0.6315], ["H", "4e", 0.2138, 0.6254, 0.0131], ["H", "4e", 0.3369, 0.6292, 0.3427], ["H", "4e", 0.3408, 0.1339, 0.3422], ["H", "4e", 0.5146, 0.1282, 0.0598], ["H", "4e", 0.4756, 0.1078, 0.2521], ["H", "4e", 0.4798, 0.1261, 0.442], ["O", "4e", 0.4087, 0.2169, 0.7634]], "relaxed_in": "r²SCAN+rVV10", "starting_structure": "a measured one from the Crystallography Open Database"}, "ground_state": {"method": "r²SCAN+rVV10", "program": "dft", "energy_above_hull_meV_per_atom": 64, "band_gap_eV": 6.22, "magnetic_order": "none"}, "notes_on_the_results": {"notes": ["Spin–orbit coupling doesn't change the gap in r²SCAN on this structure, and so is taken not to change HSE06's.", "The remaining notes are on the crystal's structure and ground state.", "Its volume ends 10% smaller than in the measured structure from which it began. The calculation leaves out thermal and zero-point expansion."]}, "run_times": {"this_property": ["HSE06 single point with band energies (80 atoms, 18 k-points, bands at 8 k-points): 20 s on 32 vCPUs (AMD EPYC).", "r²SCAN single point, 2 runs (80 atoms): 7 s (25 k-points) and 12 s (84 k-points) on 16 vCPUs (AMD EPYC).", "r²SCAN single point with band energies, 2 runs (80 atoms, 25 k-points): 8 s (bands at 17 k-points) and 16 s (bands at 57 k-points) on 16 vCPUs (AMD EPYC).", "r²SCAN+SOC single point with band energies (80 atoms, 25 k-points, with a search for the band edges over many further k-points): 20 s on 16 vCPUs (Intel Xeon).", "Together these used 27 vCPU-minutes.", "Of these, the runs added for a study of the band edges with spin–orbit coupling (methods run: r²SCAN, r²SCAN+SOC) used 17 vCPU-minutes.", "A calculation may also rest on runs that weren't added for it."]}}